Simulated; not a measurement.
{"formula": "Sc7AsS5", "space_group": "Cmcm", "property": "surface energy and work function", "of": {"face": "(0 0 1)", "terminations": ["half a plane of S, with Sc at 0.75 Å and S at 1.56 Å beneath it as cut", "half a plane of S, with Sc at 0.95 Å beneath it as cut"]}, "method": {"name": "r²SCAN on a slab", "program": "dft", "known_error": "In our r²SCAN tests on four faces of Fe and Ni, work functions were 0.25 to 1.0 eV too low, and Fe's mean surface energy matched measurement; other magnets' are untested."}, "notes": ["The slab was started in the crystal's magnetic order, and no other was tried at the face.", "The surface stress is rough: in our test on one face of a metal, it went from 0.8 to 1.9 N/m with the mesh and the thickness.", "The cut leaves half of one plane on each side, and a face that ends in a whole plane can have very different values.", "The cut breaks 22.5 Sc–S (2.53 to 2.76 Å) and 13.5 Sc–Sc (3.59 to 3.65 Å) bonds per nm², for the two new faces together.", "The slab's two sides differ, so its energy and stress are their means, and any pair of numbers is in the order of the terminations.", "The slab is bare and stoichiometric. A learned potential (PET-OMat) chose its cut and starting positions, from which r²SCAN relaxed it, with its middle held. A reconstruction may have been missed, and no other thickness was tried."], "caution": "The crystal's structure or ground state is in some doubt; see the notes after the results.", "structure": {"cell": {"a": 3.677, "b": 12.081, "c": 21.569}, "sites": [["Sc", "4c", 0, 0.4693, 0.25], ["Sc", "8f", 0, 0.0937, 0.6166], ["Sc", "8f", 0, 0.1853, 0.1782], ["Sc", "8f", 0, 0.3609, 0.5377], ["As", "4c", 0, 0.8072, 0.25], ["S", "4a", 0, 0, 0], ["S", "8f", 0, 0.2764, 0.0725], ["S", "8f", 0, 0.4511, 0.6436]], "relaxed_in": "r²SCAN", "starting_structure": "a calculated one from the Alexandria database", "slab": {"atoms": 52, "thickness_A": 21.6, "surface_cell": {"a": 6.31, "b": 7.35, "gamma": 106.9}}}, "values": {"mean_surface_energy_J_per_m2": 1.02, "work_function_eV": [3.52, 3.93], "mean_tensile_surface_stress_averaged_over_directions_N_per_m": 0.8, "outer_atoms_move_out_from_slab_middle_A": [{"S": 0.01}, {"S": -0.04}]}, "ground_state": {"method": "r²SCAN", "program": "dft", "energy_above_hull_meV_per_atom": 9, "magnetic_order": "ferromagnetic", "kind_of_order_is_decided_in_this_method": false}, "notes_on_the_results": {"notes": ["Another cut of this face gives 1.04 J/m², as the mean of its two sides.", "Another cut of this face gives 1.15 J/m², as the mean of its two sides.", "Another cut of this face gives 1.11 J/m².", "The remaining notes are on the crystal's structure and ground state.", "The magnetic order is undecided, since a rougher run with opposed spins, which are slight within the atomic spheres, ended near or below parallel spins and wasn't followed up. DFT often gives a metal weak moments that the real one lacks, so this one's may not be real."]}, "run_times": {"this_property": ["The learned potential PET-OMat, first guess at the structure, which DFT may not use (26 atoms): 9 s on 4 vCPUs (AMD EPYC).", "The learned potential PET-OMat, screening and relaxations of candidate slabs, 4 runs: from 67 s (at most 96 atoms, 1 face) to 2.6 min (at most 96 atoms, 7 faces) on 16 vCPUs (AMD EPYC), summing to 7.4 min.", "r²SCAN relaxation in a fixed cell, 8 runs (spin-polarised, cell with vacuum): from 3.3 min (26 atoms, 60 k-points, 5 steps) to 13 min (52 atoms, 20 k-points, 10 steps) on 16 vCPUs (AMD EPYC), summing to 52 min.", "r²SCAN single point, 13 runs (spin-polarised): from 2.8 min (52 atoms, 45 k-points, cell with vacuum) to 20 min (52 atoms, 72 k-points, cell with vacuum) on 16 vCPUs (AMD EPYC), summing to 80 min.", "Together these used 37 vCPU-hours.", "These runs were for 8 cuts of its faces together."]}}